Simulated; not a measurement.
{"formula": "Ni2(SO4)3", "space_group": "R-3", "property": "band gap and magnetic moments under pressure", "method": {"name": "r²SCAN+U (U = 2.4 eV on Ni), from cells of slightly less and more volume with the shape and atoms relaxed, at 0 K", "program": "dft", "known_error": "In our tests of r²SCAN on nine mostly stiff crystals without moments, the gap's dE/d ln V was on average 1.0 eV from the measured one and its dE/dP 7 meV per GPa, though a soft crystal's error per GPa can be many times that, and those tests say nothing of a magnet's slopes."}, "notes": ["The remaining notes are on the crystal's structure and ground state.", "In our tests on oxides of divalent Mn or Ni, the gap in r²SCAN with a U was mostly too narrow, by up to 1.8 eV.", "r²SCAN+U can choose the wrong magnetic order, or give one to a crystal that really has none."], "caution": "Some of these results are doubtful; see the notes after them.", "values": {"gap_slope_with_pressure_meV_per_GPa": null, "gap_slope_with_log_volume_eV": null, "least_direct_gap_slope_with_log_volume_eV": null, "log_moment_slope_with_log_volume": 1.57, "hydrostatic_bulk_modulus_GPa": 41.2}, "structure": {"cell": {"a": 8.071, "c": 22.181}, "sites": [["Ni", "6c", 0, 0, 0.1417], ["Ni", "6c", 0, 0, 0.3451], ["S", "18f", 0.0079, 0.2955, 0.2509], ["O", "18f", 0.0178, 0.2166, 0.193], ["O", "18f", 0.0457, 0.8293, 0.0849], ["O", "18f", 0.0884, 0.8588, 0.7022], ["O", "18f", 0.0987, 0.8708, 0.3981]], "relaxed_in": "r²SCAN+U (U = 2.4 eV on Ni)", "starting_structure": "a calculated one from the Materials Project"}, "ground_state": {"method": "r²SCAN+U", "program": "dft", "energy_above_hull_meV_per_atom": 79, "band_gap_eV": 0.45, "magnetic_order": "antiferromagnetic"}, "notes_on_the_results": {"notes": ["With 2% less and more volume (steps of 0.02 in ln V), and the shape and atoms relaxed, in the same magnetic order, the pressure changes by +0.88 and −0.77 GPa, which is a bulk modulus of 41.2 GPa. Each 1% of volume changes a by 0.35% and c by 0.29%.", "The r²SCAN+U gap changes by +23 meV when squeezed and by −14 meV when stretched. Those make no single slope. The squeezed side alone gives a dE/d ln V of −1.16 eV and the stretched side −0.70, and neither counts as a result.", "The least direct gap changes by +23 meV when squeezed and by −14 meV when stretched. Those make no single slope. The squeezed side alone gives a dE/d ln V of −1.16 eV and the stretched side −0.70, and neither counts as a result.", "The integral of the spin density's size, which is 0.28 μB per atom, changes by −3.19% when squeezed and by +3.11% when stretched, so d ln m/d ln V is 1.57.", "The remaining notes are on the crystal's structure and ground state.", "Learned potentials relaxed some other structures of this formula and put them higher, and DFT didn't calculate them, so one may still be lower."]}, "run_times": {"this_property": ["r²SCAN+U relaxation in a fixed cell, 5 runs (34 atoms, 100 k-points, spin-polarised): from 58 s (2 steps) to 1.9 min (6 steps) on 16 vCPUs (AMD EPYC), summing to 7.2 min.", "r²SCAN+U single point with band energies, 3 runs (34 atoms, 100 k-points, bands at 15 k-points, spin-polarised): 32 to 40 s each on 16 vCPUs (AMD EPYC), summing to 1.9 min.", "Together these used 2.4 vCPU-hours."]}}